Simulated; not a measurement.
{"formula": "K4ZnF6", "space_group": "R-3c", "property": "Bader charges", "method": {"name": "r²SCAN, with Bader's analysis of the density", "program": "our DFT code", "known_error": "In our tests on over 100 crystals, our DFT code's and VASP's mean charges of an element differed by 0.01 e in the median, and by about 0.3 e at most, in perchlorates, where our DFT code's match a calculation with all the electrons."}, "notes": ["A Bader charge is not an oxidation state: in a salt it's usually smaller, and in an alloy it also counts how the atoms share the space.", "Our own script averages the atoms' charges, and gives any maximum of the density on a bond between two like atoms of a non-metal or metalloid to those atoms.", "The remaining notes are on the crystal's structure and ground state.", "The gap of a halide in r²SCAN is typically 25 to 35% too narrow, by our tests."], "structure": {"cell": {"a": 10.002, "c": 12.534}, "sites": [["K", "6a", 0, 0, 0.25], ["K", "18e", 0.3659, 0, 0.25], ["Zn", "6b", 0, 0, 0], ["F", "36f", 0.0238, 0.1781, 0.4049]], "relaxed_in": "r²SCAN", "starting_structure": "a calculated one from the Alexandria database"}, "values": {"mean_charges_e": {"K": 0.88, "Zn": 1.47, "F": -0.83}, "mean_basin_volumes_Å3": {"K": 19.1, "Zn": 8.5, "F": 15.7}}, "ground_state": {"method": "r²SCAN", "program": "our DFT code", "energy_above_hull_meV_per_atom": 10, "magnetic_order": "none"}, "run_times": {"this_property": ["Our DFT code, r²SCAN single point with Bader charges (22 atoms, 108 k-points): 31 s on 4 vCPUs (Intel Xeon)."]}}